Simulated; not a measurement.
{"formula": "Na6PdCl8", "space_group": "Fm-3m", "property": "Bader charges", "method": {"name": "r²SCAN, with Bader's analysis of the density", "program": "our DFT code", "known_error": "In our tests on over 100 crystals, our DFT code's and VASP's mean charges of an element differed by 0.01 e in the median, and by about 0.3 e at most, in perchlorates, where our DFT code's match a calculation with all the electrons."}, "notes": ["Sites are numbered by element in the order of the structure's list, and are given only where an element's atoms differ by 0.05 e or more.", "A Bader charge is not an oxidation state: in a salt it's usually smaller, and in an alloy it also counts how the atoms share the space.", "Our own script averages the atoms' charges, and gives any maximum of the density on a bond between two like atoms of a non-metal or metalloid to those atoms.", "The remaining notes are on the crystal's structure and ground state.", "r²SCAN can choose the wrong magnetic order, or give one to a crystal that really has none."], "caution": "The crystal's structure or ground state is in some doubt; see the notes after the results.", "structure": {"cell": {"a": 11.149}, "sites": [["Na", "24d", 0, 0.25, 0.25], ["Pd", "4a", 0, 0, 0], ["Cl", "8c", 0.25, 0.25, 0.25], ["Cl", "24e", 0.2296, 0, 0]], "relaxed_in": "r²SCAN", "starting_structure": "a calculated one from the Alexandria database"}, "values": {"mean_charges_e": {"Na": 0.88, "Pd": 0.87, "Cl": -0.77}, "charges_of_unlike_sites_e": {"Cl1": -0.88, "Cl2": -0.74}, "mean_basin_volumes_Å3": {"Na": 9.2, "Pd": 16.0, "Cl": 33.7}}, "ground_state": {"method": "r²SCAN", "program": "our DFT code", "energy_above_hull_meV_per_atom": 15, "magnetic_order": "antiferromagnetic"}, "notes_on_the_results": {"notes": ["The remaining notes are on the crystal's structure and ground state.", "Without a U, the gap in r²SCAN of a compound with moments on an open d shell can be several times too narrow."]}, "run_times": {"this_property": ["Our DFT code, r²SCAN single point with Bader charges (30 atoms, 64 k-points, spin-polarised): 22 s on 16 vCPUs (AMD EPYC)."]}}